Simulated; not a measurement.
{"material": "Pt₃Sn(111) on MgF₂(101) (rutile structure)", "family": "metal films on oxides and halides", "design": {"metal": "Pt3Sn(111)", "substrate": "MgF2(101)"}, "interface": "Pt₃Sn(111) on MgF₂(101) (rutile structure)", "metal_structure": "L1₂", "model": "A clean film on a clean face, at 0 K. It is strained to a common cell with at least six of its atoms to a layer, and never to a smaller one or a multiple of that, even where the two lattices match, so it usually meets the face at many different sites. The work of adhesion is the work to part them, or twice the metal's surface energy if that is less. The contact angle follows from it by the Young–Dupré equation.", "method": "r²SCAN+rVV10 with PAW at 450 eV, in the DFT code. The learned potential PET-MAD searched for the face's reconstruction and the film's placing, and DFT relaxed the lowest that it found, with the ceramic's lower half held and the film's outer layers rigid. There is no dipole correction. Each material's crystal and surface energy, and an insulator's band edges, were calculated once beforehand, and aren't among this design's timed runs.", "check_against_measurements": {"summary": "The work of adhesion was compared with published wetting, mostly read at second hand (Harding 1970, Ogino 1973, Li 1992, Gladkikh 2015, and others). Nearly all is of liquid drops, whose works were divided by 0.78, the median ratio of the liquids' measured tensions to the calculated surface energies. On 46 pairs, changes were 0.73 J/m² off, against 0.84 for predicting none, but changes of substrate alone were no better than predicting none, and Fe, Co and Ni on silica came out about 1 J/m² too low. So the least change is supported only for a change of metal. A single contact angle, fitted to all pairs, does better, at 0.60. Pairs that reacted in the laboratory were left out, though some are allowed here, such as Ti on MgO. The angle was not scored, and the height and the barrier are unchecked. Three pairs that were found later, on Y₂O₃ and BaTiO₃, were missed by 0.4 to 0.6 J/m², and leave those figures nearly as they are. Only 16 of the listed crystals were compared, so the rest are unchecked, as are films of Sb, Bi and compounds.", "properties": {"work of adhesion": {"bar": "missed, with an error in a change of 0.73 J/m² where at most 0.45 was allowed, and 73% of signs right where 80% were needed", "least_change_taken_as_resolved": "0.8 J/m²"}}, "failed": {"a work of adhesion's change between two substrates": "an error in a change of 0.68 J/m², against a bar of 0.45 and 0.60 for predicting no change"}}, "known_limit": "The work to part is the strained film's, while the metal's surface energy is the unstrained one. The contact angle, the cap on the work of adhesion and any interface energy therefore mix the two, and may be biased where the strain changes the film's area by over 5%, as it does in this cell. The size of that bias wasn't calculated.", "warnings": ["The film is perfectly ordered, and none of its elements is let gather at a face. Its contact angle is only formal."], "work_of_adhesion_J_per_m2": 0.62, "work_to_part_J_per_m2": 0.62, "work_to_part_before_sides_relax_J_per_m2": 0.74, "work_to_part_by_PET_MAD_J_per_m2": 0.2, "contact_angle_degrees": 130, "metal_surface_energy_J_per_m2": 1.71, "ceramic_surface_energy_mean_of_both_faces_J_per_m2": 1.01, "first_layer_above_highest_ceramic_atom_angstrom": 2.49, "first_layer_to_nearest_ceramic_atom": {"Pt–F": {"least_angstrom": 2.72, "mean_angstrom": 3.27}, "Pt–Mg": {"least_angstrom": 3.42, "mean_angstrom": 3.53}, "Sn–F": {"least_angstrom": 2.29, "mean_angstrom": 2.29}, "Sn–Mg": {"least_angstrom": 3.46, "mean_angstrom": 3.47}}, "in_the_top_angstrom_of_a_cell_of_the_bare_face": "2 F and 2 Mg", "area_angstrom2": 50.8, "film_principal_strains": [-0.0272, -0.0624], "angle_as_laid_between_film_shortest_in_plane_bond_and_face_shortest_repeat_degrees": 30.9, "k_mesh": [5, 3, 1], "electron_barrier_with_HSE06_edges_eV": 3.72, "ceramic_HSE06_gap_on_its_mesh_eV": 9.54, "barrier_range_over_the_middle_atoms_eV": 0.17, "barrier_definition": "The bulk's HSE06 conduction edge, lined up on the electrostatic potential at the slab's middle atoms, less the slab's r²SCAN+rVV10 Fermi level. The range is the span of those atoms' line-ups. That span is between single sites of a thin, relaxed slab, and isn't the mean's error. In 173 test designs the innermost atoms alone moved the mean by at most about 0.25 eV.", "bulk_HSE06_and_r2SCAN_edges_seconds_on_16_CPUs": 7, "crystals": ["Pt₃Sn is indexed in Pm-3m, with a = 4.010 Å, as DFT relaxed it. It started from the Crystallography Open Database's entry 1523555, which PET-MAD relaxed first."], "structure_relaxed_by_PET_MAD": {"cell_angstrom": [[-5.516, 0.0, 0.0], [0.0, -9.209, 0.0], [0.0, 0.0, 30.025]], "elements": ["F", "F", "F", "F", "Mg", "Mg", "Mg", "Mg", "F", "F", "F", "F", "F", "F", "F", "F", "Mg", "Mg", "Mg", "Mg", "F", "F", "F", "F", "F", "F", "F", "F", "Mg", "Mg", "Mg", "Mg", "F", "F", "F", "F", "F", "F", "F", "F", "Mg", "Mg", "Mg", "Mg", "F", "F", "F", "F", "Pt", "Pt", "Pt", "Pt", "Pt", "Pt", "Sn", "Sn", "Pt", "Pt", "Pt", "Pt", "Pt", "Pt", "Sn", "Sn", "Pt", "Pt", "Pt", "Pt", "Pt", "Pt", "Sn", "Sn", "Pt", "Pt", "Pt", "Pt", "Pt", "Pt", "Sn", "Sn"], "positions_angstrom": [[-4.519, -1.383, 5.502], [-4.519, -5.987, 5.502], [-1.76, -0.919, 5.5], [-1.76, -5.523, 5.5], [-0.538, -2.17, 6.284], [-0.538, -6.774, 6.284], [-3.295, -4.739, 6.286], [-3.295, -0.135, 6.286], [-2.177, -3.202, 6.948], [-2.177, -7.807, 6.948], [-4.936, -3.704, 6.948], [-4.936, -8.308, 6.948], [-0.666, -1.396, 8.078], [-0.666, -6.0, 8.078], [-3.423, -0.907, 8.079], [-3.423, -5.511, 8.079], [-2.265, -2.331, 8.786], [-2.265, -6.935, 8.786], [-5.024, -4.577, 8.784], [-5.024, -9.181, 8.784], [-3.857, -3.21, 9.56], [-3.857, -7.815, 9.56], [-1.098, -3.696, 9.56], [-1.098, -8.3, 9.56], [-2.32, -1.417, 10.592], [-2.314, -6.025, 10.588], [-5.077, -0.886, 10.591], [-5.072, -5.484, 10.587], [-3.933, -2.302, 11.327], [-3.93, -6.885, 11.332], [-1.172, -4.622, 11.332], [-1.173, 0.001, 11.326], [-0.025, -3.203, 12.075], [-0.022, -7.782, 12.072], [-2.782, -3.727, 12.071], [-2.784, -8.305, 12.071], [-4.024, -1.43, 13.164], [-3.991, -5.984, 13.182], [-1.263, -0.871, 13.155], [-1.235, -5.516, 13.189], [-0.165, -2.34, 13.837], [-0.084, -6.969, 13.869], [-2.84, -4.533, 13.874], [-2.924, -9.167, 13.829], [-1.686, -3.188, 14.56], [-1.654, -7.877, 14.596], [-4.433, -3.662, 14.597], [-4.416, -8.28, 14.565], [-8.512, -10.301, 17.361], [-5.805, -14.936, 17.387], [-7.334, -12.713, 17.432], [-4.575, -17.326, 17.429], [-5.781, -10.537, 17.345], [-8.591, -15.11, 17.379], [-4.424, -12.73, 16.919], [-7.181, -17.293, 16.916], [-5.838, -12.005, 19.826], [-8.593, -16.611, 19.826], [-4.429, -14.268, 19.809], [-7.175, -9.664, 19.795], [-8.618, -11.944, 19.822], [-5.855, -16.554, 19.829], [-7.231, -14.276, 19.687], [-4.464, -9.676, 19.673], [-8.573, -13.56, 22.21], [-5.815, -18.165, 22.21], [-4.436, -11.258, 22.21], [-7.194, -15.862, 22.21], [-5.815, -13.56, 22.21], [-8.573, -18.165, 22.21], [-7.194, -11.258, 22.21], [-4.436, -15.862, 22.21], [-8.573, -10.491, 24.525], [-5.815, -15.095, 24.525], [-7.194, -12.793, 24.525], [-4.436, -17.397, 24.525], [-5.815, -10.491, 24.525], [-8.573, -15.095, 24.525], [-4.436, -12.793, 24.525], [-7.194, -17.397, 24.525]]}, "structure_relaxed_by_DFT": {"cell_angstrom": [[-5.516, 0.0, 0.0], [0.0, -9.209, 0.0], [0.0, 0.0, 30.025]], "elements": ["F", "F", "F", "F", "Mg", "Mg", "Mg", "Mg", "F", "F", "F", "F", "F", "F", "F", "F", "Mg", "Mg", "Mg", "Mg", "F", "F", "F", "F", "F", "F", "F", "F", "Mg", "Mg", "Mg", "Mg", "F", "F", "F", "F", "F", "F", "F", "F", "Mg", "Mg", "Mg", "Mg", "F", "F", "F", "F", "Pt", "Pt", "Pt", "Pt", "Pt", "Pt", "Sn", "Sn", "Pt", "Pt", "Pt", "Pt", "Pt", "Pt", "Sn", "Sn", "Pt", "Pt", "Pt", "Pt", "Pt", "Pt", "Sn", "Sn", "Pt", "Pt", "Pt", "Pt", "Pt", "Pt", "Sn", "Sn"], "positions_angstrom": [[-4.519, -1.383, 5.502], [-4.519, -5.987, 5.502], [-1.76, -0.919, 5.5], [-1.76, -5.523, 5.5], [-0.538, -2.17, 6.284], [-0.538, -6.774, 6.284], [-3.295, -4.739, 6.286], [-3.295, -0.135, 6.286], [-2.177, -3.202, 6.948], [-2.177, -7.807, 6.948], [-4.936, -3.704, 6.948], [-4.936, -8.308, 6.948], [-0.666, -1.396, 8.078], [-0.666, -6.0, 8.078], [-3.423, -0.907, 8.079], [-3.423, -5.511, 8.079], [-2.265, -2.331, 8.786], [-2.265, -6.935, 8.786], [-5.024, -4.577, 8.784], [-5.024, -9.181, 8.784], [-3.857, -3.21, 9.56], [-3.857, -7.815, 9.56], [-1.098, -3.696, 9.56], [-1.098, -8.3, 9.56], [-2.323, -1.415, 10.577], [-2.318, -6.021, 10.573], [-5.082, -0.882, 10.578], [-5.079, -5.479, 10.575], [-3.935, -2.302, 11.326], [-3.932, -6.878, 11.336], [-1.178, -4.613, 11.336], [-1.178, 0.007, 11.326], [-0.039, -3.183, 12.061], [-0.044, -7.756, 12.049], [-2.8, -3.736, 12.06], [-2.796, -8.309, 12.059], [-4.031, -1.418, 13.129], [-4.007, -5.971, 13.154], [-1.268, -0.858, 13.128], [-1.249, -5.5, 13.159], [-0.163, -2.301, 13.826], [-0.109, -6.93, 13.85], [-2.85, -4.549, 13.882], [-2.932, -9.185, 13.826], [-1.71, -3.151, 14.486], [-1.664, -7.882, 14.558], [-4.448, -3.645, 14.56], [-4.434, -8.254, 14.489], [-8.514, -10.391, 17.073], [-5.8, -15.024, 17.084], [-7.155, -12.702, 17.219], [-4.393, -17.308, 17.207], [-5.773, -10.406, 17.068], [-8.572, -14.976, 17.07], [-4.415, -12.706, 16.848], [-7.166, -17.287, 16.845], [-5.796, -12.054, 19.617], [-8.548, -16.657, 19.603], [-4.419, -14.352, 19.6], [-7.168, -9.749, 19.596], [-8.563, -12.047, 19.607], [-5.796, -16.658, 19.611], [-7.181, -14.362, 19.417], [-4.414, -9.76, 19.407], [-8.559, -13.663, 21.996], [-5.801, -18.267, 21.996], [-4.422, -11.361, 21.996], [-7.18, -15.965, 21.996], [-5.801, -13.663, 21.996], [-8.559, -18.267, 21.996], [-7.18, -11.361, 21.996], [-4.422, -15.965, 21.996], [-8.559, -10.593, 24.311], [-5.801, -15.198, 24.311], [-7.18, -12.895, 24.311], [-4.422, -17.5, 24.311], [-5.801, -10.593, 24.311], [-8.559, -15.198, 24.311], [-4.422, -12.895, 24.311], [-7.18, -17.5, 24.311]]}, "run_times": ["search of a film's placings with PET-MAD (80 atoms): 67 s on 16 vCPUs (AMD EPYC).", "r²SCAN+rVV10 relaxation of a slab, 5 runs (32 to 80 atoms): 30 to 548 s each on 16 vCPUs (AMD EPYC, Intel Xeon).", "r²SCAN+rVV10 levels of a slab (80 atoms): 44 s on 16 vCPUs (AMD EPYC)."]}